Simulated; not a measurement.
{"formula": "Tl3Bi3PuS8", "space_group": "R-3m", "property": "magnetic ordering temperature, exchange couplings and magnons", "method": {"name": "r²SCAN+rVV10 fit to collinear orders' energies, with a classical Monte Carlo", "program": "The DFT code and UppASD 6.0.2", "known_error": "Our tests had too few crystals with such spins to give its error."}, "notes": ["These values belong to the calculated collinear order, which may well not be the real one, and another order would have others.", "The couplings are from the energies of collinear orders, with the relaxed crystal held. 6 runs were made, in cells of up to 30 atoms. The k-meshes have 24 to 36 points.", "The Curie–Weiss temperature is much rougher than an ordering temperature, and can have the wrong sign where couplings compete.", "With the same couplings, quantum spins S would have mean-field and Curie–Weiss temperatures (S + 1)/S times as large as these classical ones.", "The remaining notes are on the crystal's structure and ground state.", "A partly filled 5f shell has several states in r²SCAN, and a calculation can end in one that is up to 0.1 eV per atom above the lowest, with another gap and another ranking of the magnetic orders.", "r²SCAN puts the filled 5f levels of plutonium too high and the empty ones too low, so the real gap may be much wider than r²SCAN's.", "r²SCAN+rVV10 can choose the wrong magnetic order, or give one to a crystal that really has none."], "caution": "Some of these results are doubtful; see the notes after them.", "values": {"neel_temperature_K": null}, "structure": {"cell": {"a": 8.096, "c": 22.296}, "sites": [["Tl", "9d", 0.5, 0, 0.5], ["Bi", "9e", 0.5, 0, 0], ["Pu", "3a", 0, 0, 0], ["S", "6c", 0, 0, 0.2624], ["S", "18h", 0.1599, 0.8401, 0.0682]], "relaxed_in": "r²SCAN+rVV10", "starting_structure": "a calculated one from the Alexandria database"}, "ground_state": {"method": "r²SCAN+rVV10", "program": "dft", "energy_above_hull_meV_per_atom": 27, "magnetic_order": "antiferromagnetic"}, "notes_on_the_results": {"notes": ["The fit is too poor for any of the figures below to be given as a value. Such a misfit comes from couplings of more than two spins, from orbitals that are filled differently in different orders, or from longer couplings than could be fitted.", "They are fitted to E = −Σ J e·e over pairs of unit vectors, so a positive J favours parallel spins. There are 2 couplings, out to 8.8 Å, which take in those of longer bonds. The fit misses the energies by 15 meV per spin, where those energies span 150 meV per spin. The spins are Pu 4.0 μB, by the orders' net moments. Spin–orbit coupling is left out, and the functional describes the f moments of Pu badly, so what follows may be far from the truth.", "The chief couplings in meV, each with the first atom's number of such neighbours and how their spins lie: Pu–Pu −17.4 (6 at 8.10 Å, 67% opposed), +20.9 (6 at 8.78 Å, 67% opposed).", "All of one atom's couplings add up to: Pu −6.93 meV. In such a sum each counts as positive where it favours this order. In the model, parallel spins lie 14 meV per spin below this order, with the structure held.", "Cooled in UppASD, the model ends in a spiral or canted state, 42 meV per spin below this order. In that state the Pu–Pu pairs at 8.78 Å that are opposed in this order have a mean cosine of +0.88, and the Pu–Pu pairs at 8.78 Å that are parallel in this order have a mean cosine of −0.60.", "In a classical Monte Carlo (UppASD) the cooled state orders at 115 K, against 298 K in mean field. That state isn't the collinear order that was calculated. In one direction its order has next to no stiffness, since its layers or chains are hardly coupled or since couplings cancel, and a lone layer or chain of such spins never quite orders. So the Monte Carlo's figure is only an estimate: the temperature at which the order spreads across the finite sample that was simulated, or across one of its layers. Whether and where the real crystal orders would depend on its anisotropy and on quantum fluctuations, which are left out. The Curie–Weiss temperature is +80 K for these classical spins.", "The remaining notes are on the crystal's structure and ground state.", "The ground state's moments on plutonium are the spins alone, without the orbital moments that spin–orbit coupling brings. The real moments on plutonium, and their order, may be quite different, or they may vanish.", "The spins lie 8.1 Å or more apart and hardly couple, so they would be paramagnetic at all but the lowest temperatures.", "The ground state's band edges weren't searched for again with spin–orbit coupling, so its gap with that may be too wide."]}, "run_times": {"this_property": ["r²SCAN+rVV10 single point, 6 runs (30 atoms, spin-polarised): from 67 s (36 k-points) to 3.7 min (24 k-points) on 16 vCPUs, summing to 16 min.", "UppASD, classical Heisenberg Monte Carlo temperature scan with the model's ground state (2 spins and 12 couplings per cell, supercells of some thousands of spins): 17 s on 16 vCPUs (AMD EPYC).", "Together these used 4.2 vCPU-hours."]}}